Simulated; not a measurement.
{"formula": "MgInBr3", "space_group": "Pnma", "property": "orbital make-up of the electronic states", "method": {"name": "r²SCAN+rVV10, with Löwdin's projections of the states", "program": "our DFT code", "known_error": "In our tests on 61 crystals, our DFT code and VASP agreed within 0.05 eV on a centre and 1 point on a share nine times in ten, but another choice of orbitals often changes a share by 10 to 60% of itself, and typically moves a centre by 0.1 eV, or by 0.3 for an early metal's d and 0.7 for a metal's p."}, "notes": ["Our DFT code projects the states on free atoms' orbitals, made orthogonal by Löwdin's method, and our own script averages over energy, so counts and shares are approximate.", "A shell's centre is the mean energy of the middle 80% of its filled states, over all its element's atoms, and its marks are the means around their 10% and 90% points. Its count includes its share of the bonds, so a formally empty shell has one too.", "Energies are from the valence-band top, and states are counted down to −17 eV. A shell may have gaps between its marks, so its centre is a mean and needn't be a level. Weight in a distant band can pull a mark far out, and the centre too.", "The shares of the highest filled and the lowest empty state are means over any states that are degenerate with them. Those within 0.3 eV can differ, since a flatter band nearby can outweigh that state.", "The rest of the states lies in shells that aren't named, such as most elements' outer s, or in no orbital, as between the atoms. Most metals' empty p shells aren't projected on, so their neighbours' counts and shares take in part of that weight.", "These states are calculated without spin–orbit coupling, which would split Br 4p and In 5p.", "The remaining notes are on the crystal's structure and ground state.", "The gap of a halide in r²SCAN+rVV10 is typically 25 to 35% too narrow, by our tests."], "structure": {"cell": {"a": 9.415, "b": 3.926, "c": 15.235}, "sites": [["Mg", "4c", 0.1612, 0.25, 0.0553], ["In", "4c", 0.4666, 0.25, 0.8248], ["Br", "4c", 0.0241, 0.25, 0.8982], ["Br", "4c", 0.1725, 0.25, 0.4977], ["Br", "4c", 0.2752, 0.25, 0.2108]], "relaxed_in": "r²SCAN+rVV10", "starting_structure": "a measured one from the Crystallography Open Database"}, "values": {"filled_shells": {"In 5s": {"electrons_per_atom": 1.9, "centre_eV": -2.52, "lower_mark_eV": -5.0, "upper_mark_eV": -0.5}, "In 5p": {"electrons_per_atom": 0.9, "centre_eV": null, "lower_mark_eV": null, "upper_mark_eV": -1.7}, "Br 4p": {"electrons_per_atom": 5.6, "centre_eV": -2.85, "lower_mark_eV": -4.6, "upper_mark_eV": -1.6}}, "shares_within_0.3_eV_of_the_valence_band_top_percent": {"Br 4p": 52, "In 5s": 44, "In 5p": 3, "the rest": 2}, "shares_within_0.3_eV_of_the_conduction_band_bottom_percent": {"In 5p": 80, "Br 4p": 9, "In 5s": 1, "the rest": 10}, "shares_of_the_highest_filled_state_percent": {"Br 4p": 55, "In 5s": 42, "In 5p": 2, "the rest": 2}, "shares_of_the_lowest_empty_state_percent": {"In 5p": 81, "Br 4p": 8, "the rest": 10}}, "ground_state": {"method": "r²SCAN+rVV10", "program": "our DFT code", "energy_above_hull_meV_per_atom": 4, "magnetic_order": "none"}, "notes_on_the_results": {"notes": ["Part of In 5p lies far down, among the s bands, which pull its lower mark down to −15.0 eV, and can pull its centre too, which comes out at −5.05 eV, so neither is given as a value."]}, "run_times": {"this_property": ["Our DFT code, r²SCAN+rVV10 single point with density of states (20 atoms, 63 k-points, 336-point k-mesh for the density of states): 44 s on 16 vCPUs (AMD EPYC)."]}}